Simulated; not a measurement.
{"formula": "Mg6Rh2Ag", "space_group": "P4_2/mnm", "property": "optical response and colour of a metal", "method": {"name": "r²SCAN", "program": "dft", "known_error": "In our tests on 21 metals, its reflectance near 633 nm missed the measured one by 4 percentage points in the median, but by 19 to 28 in copper, TiN and AuAl₂, and in an earlier test by 38 in VN."}, "notes": ["The spectrum is that of independent particles, without local fields or spin–orbit coupling. The free electrons' damping isn't calculated, but taken as 0.1 eV. The transitions between bands are smeared by 0.1 eV, and their lifetimes, which would smooth peaks and dips, are left out.", "A reflectance is a flat surface's at normal incidence, and the colour is that of its mirror reflection in daylight. They and ε are means over polarisations. The film is free-standing and has that mean ε, and the sunlight is AM1.5G. The sphere is far smaller than the wavelength, and a value for a range is a mean over photon energy.", "The lowest plasmon is taken as the first energy at which ε₁ rises through zero with an ε₂ under 2, or under 5 if that zero is sharp. The strongest peak of energy loss can lie far higher. Over 8 eV ε₁ often grazes zero, so the plasmon can be many eV wide, and another zero could have counted. Its energy hasn't been tested against measurement."], "values": {"unscreened_plasma_energy_of_free_electrons_eV": 4.64, "least_unscreened_plasma_energy_over_polarisations_eV": 4.38, "polarisation_of_plasmon_and_onset": "along c", "lowest_plasmon_eV": 12.36, "interband_onset_eV": null, "reflectance_percent": {"450 nm": 54, "550 nm": 53, "633 nm": 57, "650 nm": 59}, "permittivity_at_633_nm": {"ε1": -5.5, "ε2": 12}, "interband_ε2": {"0.5 eV": 79, "0.75 eV": 57, "1 eV": 37, "1.25 eV": 22, "1.5 eV": 14, "2 eV": 12, "3 eV": 11, "5 eV": 3.8}, "plasmonic_quality_−ε1/ε2_at_633_nm": 0.48, "colour_CIELAB": {"L*": 78, "a*": 3, "b*": -1, "C*": 3}, "sunlight_absorbed_by_an_opaque_piece_percent": 33, "daylight_through_a_10_nm_film_percent": 33, "width_of_hyperbolic_range_eV": 0.0, "absorption_of_a_small_sphere_in_water_um2_per_um3": {"400 to 700 nm": 21, "700 to 1350 nm": 4.8}, "mean_interband_ε2_from_800_to_2500_nm": 38}, "structure": {"cell": {"a": 8.482, "c": 4.337}, "sites": [["Mg", "4f", 0.3634, 0.3634, 0], ["Mg", "8i", 0.0252, 0.317, 0], ["Rh", "4g", 0.3057, 0.6943, 0], ["Ag", "2a", 0, 0, 0]], "relaxed_in": "r²SCAN", "starting_structure": "a calculated one from the Alexandria database"}, "ground_state": {"method": "r²SCAN", "program": "dft", "energy_above_hull_meV_per_atom": 44, "magnetic_order": "none"}, "notes_on_the_results": {"notes": ["The free electrons' plasma energy is 4.64 eV (4.4 across c and 5.1 along c). The plasmon is given for light polarised along c, where the crystal conducts best. With the transitions between bands, the lowest plasmon lies at 12.36 eV, where that polarisation's ε₁ rises through zero and ε₂, with the free electrons' part, is 0.92.", "For light polarised along c, the ε₂ of the transitions between bands is already over 1 at 0.3 eV, the lowest energy that is looked at, so no onset is given. A clear window, in which it stays under 1 just above the plasmon, is looked for only where the plasmon lies under 5 eV.", "The absorption of a small sphere of it in water has no strong, clear peak between 0.5 and 5 eV, but rises to 134 μm² per μm³ by 5 eV. The sphere's plasmon needs ε₁ near −3.5 and a small ε₂."]}, "run_times": {"this_property": ["r²SCAN single point with independent-particle optics (18 atoms, 180 k-points, 45-point k-mesh for the optics, 228 bands, k·p interpolation between the k-points): 2.2 min on 4 vCPUs (Intel Xeon)."]}}